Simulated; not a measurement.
{"formula": "Li3Ba2NbN4", "space_group": "C2/c", "property": "quasiparticle band gap", "method": {"name": "G₀W₀ from r²SCAN, without phonons or spin–orbit coupling, but for the values that name the coupling", "program": "dft", "known_error": "In our tests on nine chalcogenides, nitrides and silicides of early transition metals, G₀W₀ from r²SCAN missed the measured gap by 0.15 eV on average, and was usually too wide."}, "notes": ["For the gap with spin–orbit coupling, each band edge is moved as the coupling moves it in r²SCAN.", "The DFT code gives the quasiparticle levels, and our own scripts extrapolate them in plane waves and k-points and interpolate them onto a denser mesh of k-points.", "Coordinates of k are in the reciprocal axes of the conventional cell."], "values": {"band_gap_eV": 3.64, "gap_type": "indirect", "valence_top_at": "near k = (0.42, 0.39, −0.46)", "conduction_bottom_at": "near k = (0.17, 0, −0.5)", "least_direct_gap_eV": 3.75, "least_direct_gap_at": "near k = (0.22, 0, −0.44)", "numerical_error_eV": 0.07, "quasiparticle_weight_at_valence_top": 0.75, "quasiparticle_weight_at_conduction_bottom": 0.8, "gap_between_the_same_states_in_r²SCAN_eV": 2.83, "gap_between_the_same_states_with_bare_exchange_eV": 9.9, "band_gap_with_spin_orbit_eV": 3.64, "valence_top_with_spin_orbit_at": "near k = (0.5, 0.37, −0.5)", "conduction_bottom_with_spin_orbit_at": "near k = (0.15, 0, −0.44)", "least_direct_gap_with_spin_orbit_eV": 3.74}, "structure": {"cell": {"a": 11.245, "b": 5.653, "c": 11.049, "beta": 118.75}, "sites": [["Li", "4e", 0, 0.1145, 0.25], ["Li", "8f", 0.1777, 0.2077, 0.544], ["Ba", "8f", 0.1518, 0.2821, 0.1113], ["Nb", "4e", 0, 0.6357, 0.25], ["N", "8f", 0.0777, 0.1611, 0.6624], ["N", "8f", 0.1376, 0.4282, 0.3873]], "relaxed_in": "r²SCAN", "starting_structure": "a calculated one from the Materials Project"}, "ground_state": {"method": "r²SCAN", "program": "dft", "energy_above_hull_meV_per_atom": 4, "band_gap_eV": 2.82, "magnetic_order": "none"}, "notes_on_the_results": {"notes": ["On 24 k-points, with the screening and the empty bands cut off at 100 eV, G₀W₀'s gap is an unconverged 3.34 eV. Extrapolating the mesh, from 9 and 24 points, changes that by 0.00 eV. Extrapolating the basis, by runs with harder PAW files and cutoffs of up to 260 eV on a coarser mesh, and by a remainder that is fitted to higher cutoffs in small cells, changes it by +0.29 eV. An edge lies between the mesh's points, where the correction is interpolated. The numerical error is about ±0.07 eV, mostly from the basis.", "Spin–orbit coupling changes r²SCAN's gap by under 0.02 eV."]}, "run_times": {"this_property": ["G₀W₀@r²SCAN quasiparticle energies with their ground state, 3 runs (20 atoms): from 22 s (4 k-points, 761 bands, 100 eV screening cutoff) to 50 s (4 k-points, 814 bands, 105 eV screening cutoff) on 4 vCPUs (Intel Xeon), summing to 1.7 min.", "G₀W₀@r²SCAN quasiparticle energies with their ground state, 2 runs (20 atoms): 34 s (4 k-points, 1,544 bands, 165 eV screening cutoff) and 37 s (24 k-points, 761 bands, 100 eV screening cutoff) on 16 vCPUs (AMD EPYC).", "G₀W₀@r²SCAN quasiparticle energies with their ground state (20 atoms, 4 k-points, 2,993 bands, 260 eV screening cutoff): 52 s on 60 vCPUs (Intel Xeon).", "r²SCAN single point with band energies, 2 runs (20 atoms, 30 k-points): 9 s (bands at 4 k-points) and 13 s (bands at 8 k-points) on 4 vCPUs (Intel Xeon 6975P-C).", "r²SCAN+SOC single point with band energies (20 atoms, 30 k-points, with a search for the band edges over many further k-points): 4 s on one H100 GPU.", "Together these used 79 vCPU-minutes and 4 s of an H100."]}}